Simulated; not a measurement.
{"formula": "LaTiTaO6", "space_group": "C2", "property": "elastic stiffness", "method": {"name": "r²SCAN, from the stresses under strains of about 1% with the atoms relaxed, at 0 K", "program": "dft", "known_error": "In our tests of r²SCAN on semiconductors and insulators without moments, the bulk modulus was typically 6% from the measured one (167 crystals), and the shear modulus 4%, mostly too high (57)."}, "notes": ["The constants are the independent ones, in Voigt's notation, with x along a and y in the plane of a and b.", "The first three moduli are a polycrystal's, as Hill's means of Reuss's and Voigt's bounds, and they give the sound speeds and the Debye temperature. The hydrostatic bulk modulus is a single crystal's, in the limit of zero pressure. The minimum conductivity is Cahill's estimate of what vibrations alone would carry in the same solid fully disordered, at high temperature, and isn't the crystal's.", "An elastically stable crystal can still have unstable vibrations.", "The values leave out spin–orbit coupling.", "The remaining notes are on the crystal's structure and ground state.", "In a wide-gap oxide of Ti, V, Nb, Ta, Mo or W, the gap in r²SCAN is typically 0 to 15% below the measured edge of absorption, by our tests."], "values": {"bulk_modulus_GPa": 127, "shear_modulus_GPa": 56.3, "young_modulus_GPa": 147, "poisson_ratio": 0.31, "elastically_stable": true, "elastic_constants_GPa": {"C11": 177, "C12": 67.3, "C13": 101, "C22": 226, "C23": 129, "C33": 237, "C44": 76.2, "C55": 73.6, "C66": 36.4, "C15": -31.0, "C25": -18.0, "C35": -46.4, "C46": -8.0}, "density_g_per_cm3": 6.49, "hydrostatic_bulk_modulus_GPa": 118, "bulk_modulus_bounds_GPa": [118, 137], "shear_modulus_bounds_GPa": [52.4, 60.2], "universal_anisotropy_index": 0.91, "bulk_over_shear_modulus": 2.26, "young_moduli_along_x_y_z_GPa": [132, 154, 129], "linear_compressibilities_along_x_y_z_per_TPa": [4.34, 2.41, 1.76], "longitudinal_sound_speed_km_per_s": 5.59, "transverse_sound_speed_km_per_s": 2.95, "mean_sound_speed_km_per_s": 3.29, "debye_temperature_K": 415, "minimum_lattice_thermal_conductivity_W_per_m_K": 1.1}, "structure": {"cell": {"a": 11.226, "b": 8.861, "c": 5.272, "beta": 115.09}, "sites": [["La", "2a", 0, 0, 0], ["La", "2b", 0, 0.3877, 0.5], ["Ti", "4c", 0.2365, 0.6112, 0.2022], ["Ta", "4c", 0.2336, 0.7755, 0.6989], ["O", "4c", 0.1405, 0.1536, 0.4007], ["O", "4c", 0.1411, 0.2347, 0.8997], ["O", "4c", 0.1418, 0.6124, 0.7944], ["O", "4c", 0.1413, 0.7723, 0.2887], ["O", "4c", 0.1412, 0.9398, 0.7733], ["O", "4c", 0.146, 0.4515, 0.2789]], "relaxed_in": "r²SCAN", "starting_structure": "a calculated one from the Materials Project"}, "ground_state": {"method": "r²SCAN", "program": "dft", "energy_above_hull_meV_per_atom": 16, "magnetic_order": "none"}, "notes_on_the_results": {"notes": ["The remaining notes are on the crystal's structure and ground state.", "The crystal lies 16 meV per atom above another structure of this formula, one from the Materials Project in space group Pna2_1."]}, "run_times": {"this_property": ["r²SCAN relaxation in a fixed cell for the elastic constants, 9 runs (18 atoms, 90 k-points): from 19 s to 87 s (both of those: 6 steps) on 16 vCPUs, summing to 7.3 min."]}}